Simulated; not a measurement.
{"conductor": "Mo (bcc)", "grain_boundary": "asymmetric 26.5° boundary (7 -12 4)/(-13 -6 2) (Σ19)", "series": ["Asymmetric high-angle grain boundaries in Mo (bcc)", "The asymmetric 26.5° boundary (7 -12 4)/(-13 -6 2) (Σ19) in cubic conductors"], "method_of_the_energies": "Plane-wave PAW DFT in our DFT code, at 0 K, without vibrations or spin–orbit coupling. The periodic cell has 272 atoms, and two boundaries about 15 Å apart, which an inversion makes alike. r²SCAN relaxed its atoms (to 0.015 eV/Å, on a coarser mesh, and without the program's test for saddles) and its third vector. The energies are single points on a mesh of 14 k-points in the whole zone, in a single layer along the normal, with a Gaussian smearing of 0.15 eV extrapolated to none, and with the search for lower electronic states on. Those in PBEsol and RPBE are on r²SCAN's structures, scaled evenly to each method's own bulk volume. The plane waves fade out smoothly around 450 eV in r²SCAN, 450 eV in PBEsol and 450 eV in RPBE. The boundary's energy is the excess over the perfect crystal, on the same k-points in the plane, so that much of their error cancels.", "method_of_the_resistance": "Landauer transmission at zero bias between two semi-infinite perfect crystals, from plane-wave PAW DFT in our DFT code, in r²SCAN, PBEsol and LAK (the meta-GGA of Lebeda, Aschebrock and Kümmel), all on one structure. The junction's potential comes from a slab of 413 atoms, with about 15 Å or more of each crystal, k-points that span 38 Å or more, a Gaussian smearing of 0.1 eV and no search for lower electronic states. Each crystal's potential comes from a bulk run of its own. The plane waves fade out smoothly around 450 eV in r²SCAN, 300 eV in PBEsol and 570 eV in LAK. The conductance per area, G, is averaged over the electrons' energies at 300 K, with the atoms at rest, and is summed over 42 inequivalent k-points in r²SCAN, on a fixed mesh of 10×8. With G₁ and G₂ the perfect crystals' ballistic conductances, the specific resistance is 1/G − (1/G₁ + 1/G₂)/2, a formula that takes the arriving electrons' directions to be randomised. 1 fΩ m² is 10⁻¹⁵ Ω m². The junction is one boundary of the periodic cell, cut midway to the next on each side, and not relaxed again. The program's second, refined self-consistent run was left out.", "structure_found_by": "Learned potentials only proposed the structures. 2 independent searches, and one more from their best, made 2,094 trials on the learned NEP89 and PET-MAD-XS, many with annealing, that varied the grains' slide and the boundary's number of atoms. The learned PET-MAD ranked the best. r²SCAN relaxed 5 candidates, and this is the lowest that ended soundly, as the relaxation's mesh ranked them. No larger repeat was tried, and the search kept the boundary to a layer about 10 Å thick.", "tests": "These tests began from our usual meshes, which have a single layer of k-points along the normal. We tested one randomly drawn high-angle boundary in each of nine conductors, in r²SCAN. Grains about 1.7 times as thick changed the energy by at most 3%. Outside MoSi2, they changed the resistance by 4% in Cu and by under 2% in the rest. In six, 18 Å of each crystal in place of 11, and a finer sum over k-points, each changed the resistance by under 1%. MoSi2's changed by 7% with a longer slab and by 2% with a finer sum. Searches twice as long, from other seeds, changed the energy by at most 1.9% for eight boundaries in elemental metals and eight in compounds, but two of their resistances by 5 and 9%. For one boundary each in CoAl, RhAl, IrAl, NiSi and NiSi2, 22 Å of each crystal in place of 15 changed the resistance by at most 0.4%, though a crystal's potential had strayed by up to 0.5 eV. On 15 ordered grain boundaries in 11 conductors, 25 Å of each crystal in the slab changed the resistance by at most 0.5%. As a second code, SIESTA with TBtrans repeated 21 of our smaller general boundaries and faults in PBEsol, on the same structures and by the same formula. Of those, 9 had guests, and all were drawn at random. Our DFT code's whole resistance differed from SIESTA's by a median 0.9%, and by at most 19%.", "lab_check": "This method missed its lab check. As a share of what measured polycrystals show for each boundary crossed, which is itself uncertain by up to twofold, the median resistance of three to five clean general boundaries was about 110% in Al, 30% in Cu and 30% in Ni. Against less certain measurements it was about 110% in Ag, 50% in Au and 90% in Mo. In Zn the search gave too few boundaries to compare. Earlier studies by this method missed too, as real boundaries in bulk metals resisted more than the calculated ones. These energies haven't been compared with measurements.", "geometry": {"chosen": "At random, from the boundaries with unlike planes on the two sides that fit a small periodic cell, are turned by over 15° and lie over 10° from a symmetric one, leaving out those near Σ3 to Σ11. It stands for a general boundary, but isn't a draw from a real film's.", "lower grain": {"plane": "(7 -12 4)", "along_x": "[0 -1 -3]"}, "upper grain": {"plane": "(-13 -6 2)", "along_x": "[0 -1 -3]"}, "disorientation_deg": 26.5, "that_smallest_equivalent_rotation's_axis_from_the_boundary's_normal_deg": 22, "sigma": 19, "largest_strain_of_either_grain_in_the_plane_percent": 0.0, "r²SCAN_lattice_constants_A": [3.151, 3.151, 3.151]}, "energy_J_m2": {"r²SCAN": 1.57, "PBEsol": 1.51, "RPBE": 1.4}, "resistance": {"r²SCAN": {"specific_resistance_fOhm_m2": 0.938, "conductance_per_fOhm_m2": 0.5662, "perfect_crystal's_ballistic_conductance_per_fOhm_m2": {"lower grain": 1.2, "upper grain": 1.22}, "percent_of_channels_reflected": {"lower grain": 52.8, "upper grain": 53.4}, "percent_that_must_reflect_for_want_of_a_channel_at_the_same_wavevector_of_this_cell": {"lower grain": 3.0, "upper grain": 4.0}, "change_in_the_resistance_on_every_other_k_point_percent": 0.2}, "PBEsol": {"specific_resistance_fOhm_m2": 0.889, "conductance_per_fOhm_m2": 0.591, "perfect_crystal's_ballistic_conductance_per_fOhm_m2": {"lower grain": 1.24, "upper grain": 1.25}, "percent_of_channels_reflected": {"lower grain": 52.3, "upper grain": 52.9}, "percent_that_must_reflect_for_want_of_a_channel_at_the_same_wavevector_of_this_cell": {"lower grain": 3.0, "upper grain": 4.0}, "change_in_the_resistance_on_every_other_k_point_percent": 0.0}, "LAK": {"specific_resistance_fOhm_m2": 1.0, "conductance_per_fOhm_m2": 0.5376, "perfect_crystal's_ballistic_conductance_per_fOhm_m2": {"lower grain": 1.15, "upper grain": 1.17}, "percent_of_channels_reflected": {"lower grain": 53.4, "upper grain": 54.1}, "percent_that_must_reflect_for_want_of_a_channel_at_the_same_wavevector_of_this_cell": {"lower grain": 3.0, "upper grain": 4.0}, "change_in_the_resistance_on_every_other_k_point_percent": -0.1}}, "its_range_across_methods_as_percent_of_their_mean": 11.7, "resistivity_that_one_such_boundary_across_a_line_every_10_nm_would_add_uOhm_cm": {"r²SCAN": 9.38, "PBEsol": 8.89, "LAK": 10.0}, "resistance_over_that_of_a_wall_that_scatters_every_electron_at_random": {"r²SCAN": 1.1, "PBEsol": 1.1, "LAK": 1.2}, "copper_by_the_same_methods": {"of": "the same boundary", "specific_resistance_fOhm_m2": {"r²SCAN": 0.187, "PBEsol": 0.186, "LAK": 0.19}, "this_one's_over_that": {"r²SCAN": 5.0, "PBEsol": 4.8, "LAK": 5.3}}, "another_form_of_this_boundary": {"about": "In r²SCAN, the next form, as the relaxation's mesh ranked them.", "energy_J_m2": 1.58, "specific_resistance_fOhm_m2": 0.919}, "the_boundary": {"about": "In r²SCAN, against the perfect crystal with as many atoms. An atom is disturbed if its dozen or so nearest neighbours lie, as a root mean square, over 0.27 Å from their places on either side.", "repeat's_area_A2": 143.5, "excess_volume_A3_per_A2": 0.14, "disturbed_atoms_per_nm2": 30.0, "thickness_of_their_layer_A": 5.0, "change_in_pairs_within_3.8_A_per_nm2": {"Mo–Mo": -2.1}, "shortest_distances_A": {"Mo–Mo": {"here": 2.43, "in_the_bulk": 2.73}}, "roomiest_hole's_distance_to_its_atoms_A": {"here": 2.12, "in_the_bulk": 1.76}}, "structure": {"repeat_in_the_plane_A": [[9.9636, 0.0, 0.0], [0.9964, 14.4043, 0.0]], "lower_crystal": {"fills_the_heights_below_A": -0.054, "vectors_A": [[9.9636, 0.0, 0.0], [0.9964, 14.4043, 0.0], [1.9927, -1.8608, 0.109]], "atoms_A": [["Mo", 0.0, 0.0, 0.0]]}, "atoms_between_A": [["Mo", 0.0, 0.0, 0.0], ["Mo", 2.993, 12.539, 0.111], ["Mo", 4.985, 10.673, 0.225], ["Mo", 6.978, 8.817, 0.336], ["Mo", 8.968, 6.959, 0.441], ["Mo", 0.995, 5.103, 0.546], ["Mo", 2.987, 3.245, 0.651], ["Mo", 4.978, 1.38, 0.759], ["Mo", 7.968, 13.922, 0.869], ["Mo", 9.964, 12.055, 0.98], ["Mo", 1.994, 10.197, 1.093], ["Mo", 3.989, 8.336, 1.202], ["Mo", 5.979, 6.481, 1.316], ["Mo", 7.972, 4.621, 1.422], ["Mo", 9.961, 2.761, 1.525], ["Mo", 1.991, 0.901, 1.632], ["Mo", 4.978, 13.436, 1.742], ["Mo", 6.978, 11.572, 1.856], ["Mo", 8.966, 9.708, 1.97], ["Mo", 0.998, 7.853, 2.077], ["Mo", 2.986, 5.996, 2.182], ["Mo", 4.977, 4.138, 2.283], ["Mo", 6.967, 2.284, 2.386], ["Mo", 8.959, 0.422, 2.491], ["Mo", 1.984, 12.966, 2.601], ["Mo", 3.99, 11.093, 2.724], ["Mo", 5.987, 9.225, 2.852], ["Mo", 7.982, 7.363, 2.965], ["Mo", 9.965, 5.51, 3.072], ["Mo", 1.99, 3.652, 3.169], ["Mo", 3.977, 1.799, 3.263], ["Mo", 6.968, 14.333, 3.366], ["Mo", 8.954, 12.474, 3.479], ["Mo", 0.998, 10.607, 3.587], ["Mo", 2.992, 8.754, 3.709], ["Mo", 4.995, 6.88, 3.819], ["Mo", 6.977, 5.027, 3.938], ["Mo", 8.961, 3.169, 4.036], ["Mo", 0.985, 1.316, 4.141], ["Mo", 3.974, 13.86, 4.234], ["Mo", 5.972, 11.988, 4.363], ["Mo", 7.97, 10.115, 4.474], ["Mo", 9.97, 8.261, 4.593], ["Mo", 1.989, 6.41, 4.679], ["Mo", 3.976, 4.553, 4.789], ["Mo", 5.958, 2.701, 4.88], ["Mo", 7.951, 0.841, 4.967], ["Mo", 0.966, 13.399, 5.077], ["Mo", 2.985, 11.538, 5.174], ["Mo", 4.99, 9.661, 5.342], ["Mo", 7.009, 7.751, 5.48], ["Mo", 8.981, 5.898, 5.604], ["Mo", 1.014, 4.039, 5.673], ["Mo", 2.982, 2.198, 5.809], ["Mo", 4.981, 0.327, 5.826], ["Mo", 7.962, 12.882, 6.002], ["Mo", 9.97, 11.021, 6.035], ["Mo", 1.989, 9.176, 6.219], ["Mo", 4.04, 7.312, 6.263], ["Mo", 5.974, 5.404, 6.46], ["Mo", 7.957, 3.586, 6.562], ["Mo", 9.931, 1.729, 6.657], ["Mo", 2.949, 14.321, 6.756], ["Mo", 4.971, 12.449, 6.878], ["Mo", 6.94, 10.559, 6.995], ["Mo", 8.972, 8.688, 7.141], ["Mo", 0.966, 6.853, 7.208], ["Mo", 2.981, 5.032, 7.303], ["Mo", 4.822, 3.159, 7.406], ["Mo", 6.945, 1.308, 7.417], ["Mo", 1.975, 12.049, 7.599], ["Mo", 9.79, 13.934, 7.601], ["Mo", 3.846, 10.282, 7.799], ["Mo", 6.23, 8.161, 7.946], ["Mo", 0.313, 4.372, 8.172], ["Mo", 7.969, 5.96, 8.203], ["Mo", 4.406, 0.709, 8.336], ["Mo", 2.062, 2.129, 8.488], ["Mo", 9.42, 11.536, 8.498], ["Mo", 3.534, 7.972, 8.666], ["Mo", 7.021, 12.94, 8.681], ["Mo", 1.003, 9.338, 8.864], ["Mo", 4.994, 5.752, 9.051], ["Mo", 8.95, 2.361, 9.153], ["Mo", 3.942, 13.308, 9.307], ["Mo", 7.894, 9.953, 9.536], ["Mo", 6.172, 3.343, 9.546], ["Mo", 1.205, 14.346, 9.652], ["Mo", 1.864, 6.53, 9.682], ["Mo", 5.189, 10.94, 9.816], ["Mo", 8.982, 7.575, 9.915], ["Mo", 3.003, 4.174, 10.037], ["Mo", 7.007, 0.827, 10.139], ["Mo", 2.008, 11.803, 10.278], ["Mo", 5.92, 8.432, 10.494], ["Mo", 9.845, 5.114, 10.564], ["Mo", 3.996, 1.796, 10.602], ["Mo", 8.991, 12.803, 10.714], ["Mo", 2.974, 9.367, 10.837], ["Mo", 6.948, 6.017, 10.916], ["Mo", 0.982, 2.667, 10.99], ["Mo", 5.99, 13.701, 11.106], ["Mo", 9.966, 10.284, 11.265], ["Mo", 3.965, 6.866, 11.424], ["Mo", 7.957, 3.532, 11.463], ["Mo", 2.01, 0.178, 11.533], ["Mo", 6.981, 11.216, 11.706], ["Mo", 0.973, 7.821, 11.842], ["Mo", 4.996, 4.434, 11.906], ["Mo", 9.002, 1.053, 11.99], ["Mo", 4.008, 12.062, 12.116], ["Mo", 7.966, 8.689, 12.292], ["Mo", 1.984, 5.308, 12.408], ["Mo", 5.996, 1.962, 12.436], ["Mo", 1.022, 12.982, 12.535], ["Mo", 4.979, 9.589, 12.694], ["Mo", 8.95, 6.227, 12.812], ["Mo", 2.997, 2.859, 12.875], ["Mo", 7.991, 13.885, 12.974], ["Mo", 2.004, 10.487, 13.113], ["Mo", 5.975, 7.098, 13.263], ["Mo", 9.963, 3.731, 13.33], ["Mo", 4.001, 0.366, 13.394], ["Mo", 8.98, 11.396, 13.531], ["Mo", 2.99, 8.011, 13.678], ["Mo", 6.975, 4.644, 13.765], ["Mo", 1.011, 1.271, 13.831], ["Mo", 5.989, 12.297, 13.953], ["Mo", 9.962, 8.91, 14.104], ["Mo", 3.984, 5.523, 14.224], ["Mo", 7.981, 2.16, 14.282], ["Mo", 3.004, 13.191, 14.38], ["Mo", 6.975, 9.808, 14.536], ["Mo", 0.993, 6.426, 14.662], ["Mo", 4.991, 3.058, 14.726], ["Mo", 9.983, 14.087, 14.816], ["Mo", 3.991, 10.704, 14.958]], "upper_crystal": {"fills_the_heights_above_A": 15.012, "vectors_A": [[9.9636, 0.0, 0.0], [0.9964, 14.4043, 0.0], [3.9854, -3.3771, 0.109]], "atoms_A": [["Mo", 3.991, 10.704, 14.958]]}}, "run_times": ["r²SCAN relaxation of the bulk, in our DFT code (1 atoms): 6 s on 16 vCPUs (AMD EPYC).", "search for the boundary's low forms, on the learned potentials NEP89, PET-MAD-XS and PET-MAD, 3 runs: 2,276 to 2,317 s each on 32 vCPUs (AMD EPYC, Intel Xeon).", "r²SCAN relaxation of a form of the boundary, in our DFT code, 5 runs (272 to 301 atoms): 297 to 874 s each on 32 vCPUs (AMD EPYC, AMD EPYC 9755, Intel Xeon).", "r²SCAN single points of the grains' perfect crystals, in our DFT code, 2 runs (1 atoms): 24 to 108 s each on 16 vCPUs (Intel Xeon, Intel Xeon Platinum 8259CL).", "r²SCAN single point of the bicrystal, in our DFT code (272 atoms): 9,439 s on 32 vCPUs (AMD EPYC).", "PBEsol relaxation of the bulk, in our DFT code (1 atoms): 7 s on 16 vCPUs (AMD EPYC).", "PBEsol single point of the bicrystal, in our DFT code, in which at least one calculation stopped for want of memory: 3,334 s on 32 vCPUs (AMD EPYC 9755).", "PBEsol single point of the bicrystal, in our DFT code (272 atoms): 78 s on one H100.", "PBEsol single points of the grains' perfect crystals, in our DFT code (1 atoms): 36 s on 16 vCPUs (Intel Xeon Platinum 8488C).", "RPBE relaxation of the bulk, in our DFT code (1 atoms): 9 s on 16 vCPUs (AMD EPYC).", "RPBE single point of the bicrystal, in our DFT code, in which at least one calculation stopped for want of memory: 3,548 s on 32 vCPUs (AMD EPYC 9755).", "RPBE single point of the bicrystal, in our DFT code (272 atoms): 82 s on one H100.", "RPBE single points of the grains' perfect crystals, in our DFT code (1 atoms): 52 s on 16 vCPUs (Intel Xeon).", "r²SCAN transmission in our DFT code, 2 runs (413 to 427 atoms): 698 to 724 s each on one H100.", "PBEsol transmission in our DFT code (413 atoms): 395 s on one H100.", "LAK transmission in our DFT code (413 atoms): 1,154 s on one H100.", "r²SCAN single point of the bicrystal, in our DFT code (301 atoms): 148 s on one H100."]}